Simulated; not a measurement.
{"material": "amorphous Si₇₇Zr₁₂Ba₁₁ oxynitride with 47% N", "family": "silicate glasses and oxynitrides", "design": {"base": "Si", "second": "Ba", "second_percent": 11, "third": "Zr", "third_percent": 12, "fourth": null, "fourth_percent": 0, "nitrogen": 47}, "nominal_atomic_percent": {"Ba": 4.35, "N": 28.43, "O": 32.05, "Si": 30.43, "Zr": 4.74}, "method": "One cell of this glass, which learned potentials quenched from the melt and DFT then relaxed. One cell's values scatter about the glass's. Springs kept the hot anions from pairing. So fast a quench leaves more disorder than a real glass has, and the composition may really crystallise or unmix. VASP then calculated the cells in r²SCAN+rVV10 at one k-point, without spin. A cell counts as relaxed if no force is over 0.15 eV/Å. A learned potential proposes how the ions follow a strain or a field, and directions in which it slides are pinned. That can leave one cell's modulus a fifth too high. The moduli are Voigt's averages, an upper bound. Neighbours are counted within 1.32 times the cation's usual distance to its three nearest anions, and their means are over the cations. The mean bond length averages each kind of bond's median. The formation energy is from the elements' crystals and molecules, whose runs had their own cutoff and k-meshes, with no correction. The electrons' responses are plain r²SCAN's. The spectrum is of independent electrons on a finer mesh, with the empty bands raised by HSE06's shift. Tauc's line is fitted where α is 30,000 to 200,000 per cm, and no gap is given where it ends well below the cells' lowest transitions. The index is at 633 nm, from ε∞ in a finite field, with that spectrum's dispersion.", "check_against_measurements": {"summary": "Against measurements on dense films and bulk glasses of oxides and oxynitrides, this method's mean error, and its root-mean-square error in a change, were: density 1% low and 5% (45 cases); Young's modulus 18% low and 21% (29 cases); index 1% high and 3% (34 cases); dielectric constant κ 3% low and 37% (76 cases); Tauc gap 13% low and 23% (31 cases, and 1 with no value). Over amorphous materials of all sorts, they were 1% high and 2% for 50 bond lengths, and 1% high and 13% for 53 coordination numbers. No formation energy or thermal conductivity was compared.", "properties": {"density": {"bar": "met", "least_change_taken_as_resolved": "12%"}, "Young's modulus": {"bar": "missed, with an error in a change of 21% (23% among films), against a bar of 11% and 64% for predicting no change", "least_change_taken_as_resolved": "26%"}, "refractive index": {"bar": "missed, with an error in a change of 4.1% among films, against a bar of 3.5% and 19% for predicting no change", "least_change_taken_as_resolved": "7%"}, "dielectric constant κ": {"bar": "missed, with an error in a change of 37% (45% among films), against a bar of 15% and 90% for predicting no change", "least_change_taken_as_resolved": "57%"}, "Tauc gap": {"bar": "missed, with an error in a change of 23%, against a bar of 9% and 39% for predicting no change", "least_change_taken_as_resolved": "26%"}, "mean bond length": {"bar": "missed, with an error in a change of 2.7% among films, against a bar of 2% and 22% for predicting no change", "least_change_taken_as_resolved": "4%"}, "mean coordination number": {"bar": "missed, with an error in a change of 13% (15% among films), against a bar of 10% and 69% for predicting no change", "least_change_taken_as_resolved": "17%"}}}, "atoms_in_the_cell": {"Ba": 4, "N": 28, "O": 32, "Si": 30, "Zr": 5}, "density_g_per_cm3": 3.519, "youngs_modulus_gpa": 119.004, "mean_coordination": 4.538, "mean_bond_length_angstrom": 1.948, "formation_energy_ev_per_atom": -2.147, "static_dielectric_constant": 9.506, "refractive_index": 1.89, "tauc_gap_ev": 3.863, "bulk_modulus_gpa": 100.277, "shear_modulus_gpa": 45.693, "electronic_dielectric_constant": 3.459, "hse06_gap_between_levels_at_gamma_ev": 3.454, "failures": [], "structure_from_the_learned_potential": {"cubic_cell_side_angstrom": 10.927, "positions_angstrom": {"Ba": [[1.181, 3.97, 5.489], [8.025, 8.569, 9.961], [8.747, 8.03, 5.779], [6.545, 4.734, 7.576]], "N": [[8.123, 3.977, 1.281], [5.781, 8.618, 3.323], [9.415, 5.994, 0.749], [2.321, 9.027, 9.599], [1.497, 1.01, 2.427], [3.375, 2.017, 3.98], [0.96, 6.588, 1.685], [2.351, 4.251, 0.543], [4.991, 5.726, 3.765], [7.34, 3.844, 3.899], [0.732, 5.986, 9.873], [3.023, 2.652, 6.807], [3.935, 6.563, 10.234], [1.247, 0.033, 5.149], [3.309, 7.308, 2.842], [10.572, 8.369, 10.618], [5.322, 0.44, 2.764], [3.815, 1.969, 0.911], [5.159, 8.666, 9.076], [8.689, 2.747, 7.708], [1.429, 9.282, 1.538], [0.431, 0.141, 0.078], [0.167, 3.789, 1.793], [5.617, 9.465, 6.536], [0.686, 10.566, 7.919], [2.418, 8.754, 6.596], [3.527, 0.179, 8.024], [5.173, 0.988, 5.851]], "O": [[4.151, 8.936, 0.663], [5.573, 3.101, 2.605], [4.467, 6.917, 7.065], [6.244, 0.715, 8.255], [8.53, 0.529, 9.628], [5.699, 6.707, 1.432], [6.31, 10.593, 10.639], [4.113, 2.886, 9.213], [1.228, 8.346, 4.054], [2.32, 4.811, 3.238], [1.83, 1.946, 9.395], [1.947, 6.158, 7.663], [9.55, 0.453, 6.173], [7.804, 9.818, 1.632], [10.447, 2.882, 9.821], [8.358, 5.431, 5.842], [7.011, 7.341, 7.556], [6.834, 5.953, 10.365], [3.199, 10.139, 4.091], [9.535, 3.059, 5.092], [5.079, 4.324, 0.159], [2.681, 6.239, 5.317], [10.04, 10.672, 2.638], [6.362, 2.219, 10.424], [10.381, 7.361, 7.591], [9.575, 5.168, 3.484], [7.841, 10.48, 4.204], [8.622, 4.713, 9.406], [5.001, 3.656, 5.296], [10.723, 4.69, 7.793], [0.203, 2.023, 6.86], [8.021, 1.502, 2.409]], "Si": [[2.908, 7.101, 6.696], [0.316, 6.234, 8.242], [9.478, 2.103, 6.428], [5.043, 7.25, 2.818], [8.705, 4.445, 4.67], [10.864, 6.821, 0.238], [8.165, 5.125, 10.907], [0.287, 0.399, 6.47], [2.274, 9.87, 8.073], [1.011, 9.316, 10.745], [4.829, 2.756, 10.705], [5.299, 5.927, 0.087], [9.675, 3.727, 8.654], [0.505, 10.712, 1.806], [5.703, 4.222, 3.959], [2.035, 9.403, 5.035], [1.749, 7.927, 2.482], [4.402, 1.788, 2.514], [3.061, 1.858, 8.291], [7.369, 2.957, 2.418], [6.908, 0.812, 9.721], [5.587, 8.121, 7.59], [5.129, 0.026, 7.263], [1.443, 4.919, 1.805], [9.67, 4.683, 1.894], [3.297, 5.963, 3.843], [2.3, 0.67, 3.871], [3.907, 8.361, 10.093], [4.124, 2.247, 5.59], [8.415, 10.816, 2.723]], "Zr": [[1.627, 2.267, 0.64], [2.596, 5.085, 9.726], [5.706, 9.875, 1.488], [5.823, 10.277, 4.56], [10.503, 0.937, 9.312]]}}, "structure_relaxed_by_dft": {"cubic_cell_side_angstrom": 10.91, "positions_angstrom": {"Ba": [[1.148, 3.978, 5.456], [8.025, 8.557, 9.908], [8.706, 8.017, 5.726], [6.544, 4.764, 7.573]], "N": [[8.117, 3.955, 1.271], [5.806, 8.609, 3.311], [9.411, 5.977, 0.76], [2.323, 9.01, 9.592], [1.499, 1.001, 2.432], [3.368, 2.016, 3.975], [0.98, 6.567, 1.67], [2.371, 4.24, 0.524], [5.011, 5.734, 3.762], [7.332, 3.838, 3.881], [0.725, 5.977, 9.85], [3.008, 2.677, 6.806], [3.924, 6.541, 10.202], [1.235, 0.027, 5.155], [3.309, 7.304, 2.857], [10.554, 8.356, 10.608], [5.322, 0.428, 2.745], [3.811, 1.967, 0.91], [5.166, 8.654, 9.077], [8.63, 2.799, 7.669], [1.423, 9.259, 1.549], [0.429, 0.134, 0.1], [0.192, 3.767, 1.799], [5.58, 9.445, 6.524], [0.677, 10.544, 7.913], [2.416, 8.732, 6.598], [3.512, 0.191, 8.015], [5.142, 0.988, 5.839]], "O": [[4.142, 8.894, 0.679], [5.564, 3.08, 2.61], [4.472, 6.896, 7.069], [6.239, 0.72, 8.226], [8.518, 0.533, 9.591], [5.698, 6.712, 1.42], [6.288, 10.593, 10.613], [4.08, 2.93, 9.215], [1.215, 8.316, 4.063], [2.35, 4.79, 3.226], [1.816, 1.926, 9.391], [1.944, 6.147, 7.658], [9.506, 0.447, 6.196], [7.813, 9.804, 1.612], [10.406, 2.867, 9.783], [8.34, 5.44, 5.817], [7.024, 7.356, 7.544], [6.82, 5.946, 10.333], [3.19, 10.115, 4.098], [9.509, 3.044, 5.07], [5.104, 4.319, 0.225], [2.689, 6.218, 5.315], [10.036, 10.643, 2.673], [6.35, 2.234, 10.387], [10.361, 7.349, 7.54], [9.581, 5.153, 3.478], [7.825, 10.451, 4.201], [8.633, 4.753, 9.39], [4.984, 3.666, 5.29], [10.709, 4.681, 7.764], [0.18, 2.029, 6.847], [8.03, 1.495, 2.407]], "Si": [[2.911, 7.082, 6.691], [0.304, 6.225, 8.222], [9.425, 2.106, 6.423], [5.043, 7.25, 2.81], [8.69, 4.441, 4.654], [10.849, 6.806, 0.238], [8.152, 5.124, 10.898], [0.266, 0.397, 6.472], [2.269, 9.856, 8.068], [1.014, 9.296, 10.741], [4.82, 2.776, 10.698], [5.29, 5.919, 0.082], [9.642, 3.732, 8.624], [0.506, 10.685, 1.824], [5.702, 4.222, 3.958], [2.021, 9.377, 5.04], [1.745, 7.904, 2.488], [4.391, 1.773, 2.513], [3.049, 1.87, 8.285], [7.356, 2.942, 2.406], [6.897, 0.822, 9.692], [5.583, 8.112, 7.583], [5.11, 0.029, 7.25], [1.464, 4.902, 1.795], [9.671, 4.653, 1.888], [3.313, 5.948, 3.842], [2.291, 0.67, 3.881], [3.906, 8.338, 10.081], [4.109, 2.261, 5.586], [8.411, 10.795, 2.723]], "Zr": [[1.641, 2.255, 0.648], [2.582, 5.071, 9.683], [5.71, 9.839, 1.472], [5.808, 10.26, 4.558], [10.499, 0.917, 9.327]]}}, "run_times": ["melt and quench on the learned potential PET-MAD-S 1.6 (with VASP's single points, to correct its pressure), 6 runs (98 to 99 atoms): 5,404 to 7,502 s each on 4 vCPUs (AMD EPYC).", "r²SCAN+rVV10 relaxation in VASP, 6 runs (98 to 99 atoms): 355 to 1,471 s each on 16 vCPUs (AMD EPYC).", "r²SCAN response to a field in VASP, 4 runs (98 to 99 atoms): 1,247 to 1,582 s each on 16 vCPUs (AMD EPYC).", "r²SCAN+rVV10 force constants in VASP, 4 runs (98 to 99 atoms): 476 to 1,558 s each on 16 vCPUs (AMD EPYC).", "r²SCAN+rVV10 elastic constants in VASP, 6 runs (98 to 99 atoms): 792 to 1,248 s each on 16 vCPUs (AMD EPYC, Intel Xeon).", "HSE06 levels in VASP, 4 runs (98 to 99 atoms): 211 to 470 s each on 16 vCPUs (AMD EPYC).", "r²SCAN optical spectrum in VASP, 4 runs (98 to 99 atoms): 476 to 793 s each on 16 vCPUs (AMD EPYC).", "r²SCAN response to a field in VASP (again, by damped steps, as the Born charges had missed their sum rule) (99 atoms): 1,949 s on 16 vCPUs (AMD EPYC)."]}